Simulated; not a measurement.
{"formula": "Cu8Au3", "space_group": "C2/m", "property": "electric field gradients and quadrupole couplings", "method": {"name": "r²SCAN", "program": "dft", "known_error": "In our tests on 74 crystals, 83 quadrupole couplings of various elements lay typically 10% from the measured ones, and within 25% four times in five, though small ones can be far off."}, "notes": ["Spin–orbit coupling is left out, which can move the gradients at and beside Au. In our tests it moved some heavy elements' by next to nothing, and Bi's in Bi₂Se₃ by over half."], "caution": "Some of these results are doubtful; see the notes after them.", "structure": {"cell": {"a": 8.386, "b": 3.724, "c": 9.632, "beta": 105.18}, "sites": [["Cu", "4i", 0.1794, 0, 0.2714], ["Cu", "4i", 0.273, 0, 0.9104], ["Cu", "4i", 0.3608, 0, 0.5459], ["Cu", "4i", 0.4545, 0, 0.1798], ["Au", "2a", 0, 0, 0], ["Au", "4i", 0.0952, 0, 0.643]], "relaxed_in": "r²SCAN", "starting_structure": "a calculated one from the Alexandria database"}, "values": {"sites": null}, "ground_state": {"method": "r²SCAN", "program": "dft", "energy_above_hull_meV_per_atom": 8, "magnetic_order": "none"}, "notes_on_the_results": {"notes": ["The gradients are for atoms at rest. Vzz is the tensor's principal value of largest size, in 10²¹ V/m², and η its asymmetry. C_Q is the size of eQVzz/h, for ¹⁹⁷Au, which has spin 3/2 and Q = +547 mb (Stone, IAEA, INDC(NDS)-0833, 2021). A site's number counts its element's sites in the structure's order. None is given as a value, since a gradient at Au didn't settle.", "The gradient at Au1 didn't settle, since its Vzz of about −0.66 changes by 0.57 on a coarser mesh of k-points.", "At Au2, Vzz = +3.25 along b and η = 0.13, so ¹⁹⁷Au has C_Q = 43.0 MHz and its NQR line at 21.6 MHz. A coarser mesh of k-points changes it by 16%.", "By Löwdin's projections, Au2's d orbitals hold 9.75 electrons, and dxy + dx²−y² − (dxz + dyz)/2 − dz² is 0.00, with z along the axis of Vzz. These counts move charge from anions to cations, so they compare only between sites with like neighbours, and to about 0.03 electron. A positive imbalance makes Vzz more positive, but uneven p orbitals, which aren't counted, often outweigh it.", "Vzz at other sites: Cu1 −0.75, Cu2 −0.83, Cu3 +0.69, Cu4 +1.72.", "At another element's site that isn't called unsure, a coarser mesh of k-points may change the gradient by up to a quarter, or by 0.04 × 10²¹ V/m² where it is small."]}, "run_times": {"this_property": ["r²SCAN single point with electric field gradients, 2 runs (11 atoms, 800 eV cutoff): 44 s (735 k-points) and 90 s (1,458 k-points) on 16 vCPUs (AMD EPYC).", "r²SCAN single point (11 atoms, 735 k-points): 27 s on 16 vCPUs (AMD EPYC).", "Together these used 43 vCPU-minutes."]}}